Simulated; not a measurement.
{"formula": "CsAuBr6", "space_group": "P-1", "property": "spin–orbit splittings at the band edges", "method": {"name": "r²SCAN with spin–orbit coupling", "program": "dft", "known_error": "In our tests on 11 semiconductors with no atom heavier than tellurium, r²SCAN's split-off energies were typically 5% under the measured ones (in Carrier and Wei, arXiv:cond-mat/0403409), while its gaps are usually too narrow, and its spin splittings have had only one test against measurement (Sakano et al., arXiv:1205.3005)."}, "notes": ["The bands, and so the gap, were made self-consistent with spin–orbit coupling, with no atom moved.", "The crystal has an inversion, which with time reversal keeps every level twofold, so no band's spins are split.", "Coordinates of k are in the reciprocal axes of the conventional cell.", "The remaining notes are on the crystal's structure and ground state.", "In our tests on compounds of Rh, Ir, Pd, Pt or Au with oxygen or a halogen, the gap in r²SCAN+rVV10 was typically 30 to 50% narrower than HSE06's, which may itself be too wide."], "values": {"r²SCAN_gap_without_the_coupling_eV": 1.35, "r²SCAN_gap_with_the_coupling_eV": 1.32, "valence_top_at": "near k = (−0.44, 0.02, 0.35)", "conduction_bottom_at": "near k = (−0.09, 0.48, 0.33)", "valence_spin_splitting_meV": 0, "valence_spin_splitting_coefficient_α_eV_Å": 0, "conduction_spin_splitting_meV": 0, "conduction_spin_splitting_coefficient_α_eV_Å": 0}, "structure": {"cell": {"a": 4.789, "b": 7.175, "c": 8.735, "alpha": 98.31, "beta": 91.5, "gamma": 113.99}, "sites": [["Cs", "1a", 0, 0, 0], ["Au", "1f", 0.5, 0, 0.5], ["Br", "2i", 0.2064, 0.5816, 0.1046], ["Br", "2i", 0.2998, 0.2358, 0.638], ["Br", "2i", 0.347, 0.7783, 0.6983]], "relaxed_in": "r²SCAN+rVV10", "starting_structure": "a guess, made by putting other elements into another crystal's structure, and relaxing or resizing it with learned potentials"}, "ground_state": {"method": "r²SCAN+rVV10", "program": "dft", "energy_above_hull_meV_per_atom": 4, "magnetic_order": "none"}, "notes_on_the_results": {"notes": ["Without the coupling, neither edge is a threefold level that lies clear of the other bands, so no split-off energy is given."]}, "run_times": {"this_property": ["r²SCAN single point (8 atoms, 40 k-points): 14 s on 4 vCPUs (Intel Xeon).", "r²SCAN single point (8 atoms, 160 k-points): 11 s on 16 vCPUs (Intel Xeon).", "r²SCAN single point with band energies (8 atoms, 40 k-points, bands at 141 k-points): 7 s on 16 vCPUs (AMD EPYC).", "r²SCAN single point with band energies (8 atoms, 40 k-points, bands at 22 k-points): 14 s on 4 vCPUs (Intel Xeon).", "r²SCAN+SOC single point with band energies (8 atoms, 40 k-points, with a search for the band edges over many further k-points): 17 s on 16 vCPUs (Intel Xeon).", "Together these used 11 vCPU-minutes."]}}